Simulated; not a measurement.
{"formula": "Ba2Mg2Ga", "space_group": "C2/c", "property": "electric field gradients and quadrupole couplings", "method": {"name": "r²SCAN", "program": "dft", "known_error": "In our tests on 74 crystals, 83 quadrupole couplings of various elements lay typically 10% from the measured ones, and within 25% four times in five, though small ones can be far off."}, "notes": ["The gradients are for atoms at rest. Vzz is the tensor's principal value of largest size. A coupling is the size of eQVzz/h, for the isotope's tabulated quadrupole moment Q (Stone, IAEA, INDC(NDS)-0833, 2021)."], "caution": "Some of these results are doubtful; see the notes after them.", "values": {"sites": {"Ba": {"Vzz_1e21_V_per_m2": 4.68, "asymmetry": 0.75, "isotope": "137Ba", "quadrupole_coupling_size_MHz": 26.7, "highest_NQR_line_MHz": 14.5}, "Mg": {"Vzz_1e21_V_per_m2": 1.28, "asymmetry": 0.5, "isotope": "25Mg", "quadrupole_coupling_size_MHz": 6.17, "highest_NQR_line_MHz": 1.77}, "Ga": {"Vzz_1e21_V_per_m2": -1.92, "asymmetry": 0.14, "Vzz_axis": "at 66° to its shortest bond (to Mg)", "isotope": "69Ga", "quadrupole_coupling_size_MHz": 7.93, "highest_NQR_line_MHz": 3.98}}}, "structure": {"cell": {"a": 11.984, "b": 7.64, "c": 8.026, "beta": 110.81}, "sites": [["Ba", "8f", 0.1704, 0.0714, 0.1373], ["Mg", "8f", 0.0755, 0.3747, 0.4484], ["Ga", "4e", 0, 0.6942, 0.25]], "relaxed_in": "r²SCAN", "starting_structure": "a calculated one from the Alexandria database"}, "ground_state": {"method": "r²SCAN", "program": "dft", "energy_above_hull_meV_per_atom": 46, "magnetic_order": "none"}, "notes_on_the_results": {"notes": ["By Löwdin's projections, Ga's p orbital along the axis of Vzz holds 1.08 electrons, and the two across it 0.99 each on average. These counts move charge from anions to cations, so they compare only between sites with like neighbours, and to about 0.03 electron. In our tests an imbalance of under 0.2 electron followed the gradient poorly.", "At Ba and Mg, a coarser mesh of k-points may change the gradient by up to a quarter, or by 0.04 × 10²¹ V/m² where it is small."]}, "run_times": {"this_property": ["r²SCAN single point with electric field gradients, 2 runs (10 atoms): 27 s (567 k-points) and 37 s (1,296 k-points) on 16 vCPUs (Intel Xeon).", "r²SCAN single point (10 atoms, 294 k-points): 36 s on 16 vCPUs (Intel Xeon).", "Together these used 27 vCPU-minutes."]}}